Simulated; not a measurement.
{"formula": "Mg4Rh2GaSi", "space_group": "P-6m2", "property": "electric field gradients and quadrupole couplings", "method": {"name": "r²SCAN", "program": "dft", "known_error": "In our tests on 74 crystals, 83 quadrupole couplings of various elements lay typically 10% from the measured ones, and within 25% four times in five, though small ones can be far off."}, "notes": ["The gradients are for atoms at rest. Vzz is the tensor's principal value of largest size. A coupling is the size of eQVzz/h, for the isotope's tabulated quadrupole moment Q (Stone, IAEA, INDC(NDS)-0833, 2021). A site's number counts its element's sites in the structure's order."], "structure": {"cell": {"a": 4.22, "c": 8.893}, "sites": [["Mg", "2g", 0, 0, 0.3352], ["Mg", "2h", "1/3", "2/3", 0.1667], ["Rh", "1a", 0, 0, 0], ["Rh", "1d", "1/3", "2/3", 0.5], ["Ga", "1e", "2/3", "1/3", 0], ["Si", "1f", "2/3", "1/3", 0.5]], "relaxed_in": "r²SCAN", "starting_structure": "a calculated one from the Open Quantum Materials Database"}, "values": {"sites": {"Mg1": {"Vzz_1e21_V_per_m2": -0.46, "asymmetry": 0.0, "isotope": "25Mg", "quadrupole_coupling_size_MHz": 2.22, "highest_NQR_line_MHz": 0.667}, "Mg2": {"Vzz_1e21_V_per_m2": -0.42, "asymmetry": 0.0, "isotope": "25Mg", "quadrupole_coupling_size_MHz": 2.03, "highest_NQR_line_MHz": 0.609}, "Rh1": {"Vzz_1e21_V_per_m2": -9.29, "asymmetry": 0.0}, "Rh2": {"Vzz_1e21_V_per_m2": null}, "Ga": {"Vzz_1e21_V_per_m2": 12.1, "asymmetry": 0.0, "Vzz_axis": "along c", "isotope": "69Ga", "quadrupole_coupling_size_MHz": 50.0, "highest_NQR_line_MHz": 25.0}, "Si": {"Vzz_1e21_V_per_m2": 6.36, "asymmetry": 0.0}}}, "ground_state": {"method": "r²SCAN", "program": "dft", "energy_above_hull_meV_per_atom": 24, "magnetic_order": "none"}, "notes_on_the_results": {"notes": ["In 10²¹ V/m², Vzz comes out as −1.23 (asymmetry 0.00) at Rh2. That isn't given as a value, since it changes much with the k-points.", "By Löwdin's projections, Ga's p orbital along the axis of Vzz holds 0.94 electrons, and the two across it 0.98 each on average. These counts move charge from anions to cations, so they compare only between sites with like neighbours, and to about 0.03 electron. In our tests an imbalance of under 0.2 electron followed the gradient poorly.", "At Mg1, Mg2, Rh1 and Si, a coarser mesh of k-points may change the gradient by up to a quarter, or by 0.04 × 10²¹ V/m² where it is small."]}, "run_times": {"this_property": ["r²SCAN single point with electric field gradients (8 atoms, 3,249 k-points): 13 s on 16 vCPUs (AMD EPYC).", "r²SCAN single point with electric field gradients (8 atoms, 1,575 k-points): 27 s on 4 vCPUs (AMD EPYC).", "r²SCAN single point (8 atoms, 864 k-points): 22 s on 4 vCPUs (AMD EPYC).", "Together these used 6.7 vCPU-minutes."]}}